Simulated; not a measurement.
{"formula": "Sr3CaPo4", "space_group": "Cmmm", "property": "spin–orbit splittings at the band edges", "method": {"name": "r²SCAN with spin–orbit coupling", "program": "dft", "known_error": "In our tests on 11 semiconductors with no atom heavier than tellurium, r²SCAN's split-off energies were typically 5% under the measured ones (in Carrier and Wei, arXiv:cond-mat/0403409), while its gaps are usually too narrow, and its spin splittings have had only one test against measurement (Sakano et al., arXiv:1205.3005)."}, "notes": ["The bands, and so the gap, were made self-consistent with spin–orbit coupling, with no atom moved.", "The crystal has an inversion, which with time reversal keeps every level twofold, so no band's spins are split.", "Coordinates of k are in the reciprocal axes of the conventional cell.", "The remaining notes are on the crystal's structure and ground state.", "Nearly all the compounds of Po from which the hull is built are copies of like elements' compounds, so a missing competing phase is likelier than usual.", "Without spin–orbit coupling, the gap in r²SCAN+rVV10 of a compound of Pb, Bi or Po can be far wider than the real one, as it is in PbTe and Bi₂Te₃.", "With spin–orbit coupling a gap in r²SCAN+rVV10 is usually too narrow, so it needn't be nearer the real one than the gap without."], "values": {"r²SCAN_gap_without_the_coupling_eV": 1.9, "r²SCAN_gap_with_the_coupling_eV": 1.13, "valence_top_at": "Γ", "conduction_bottom_at": "zone-boundary point k = (0, 1, 0.5)", "valence_spin_splitting_meV": 0, "valence_spin_splitting_coefficient_α_eV_Å": 0, "conduction_spin_splitting_meV": 0, "conduction_spin_splitting_coefficient_α_eV_Å": 0}, "structure": {"cell": {"a": 9.528, "b": 13.473, "c": 4.763}, "sites": [["Sr", "2a", 0, 0, 0], ["Sr", "4f", 0.25, 0.25, 0.5], ["Ca", "2b", 0.5, 0, 0], ["Po", "4h", 0.2584, 0, 0.5], ["Po", "4i", 0, 0.2542, 0]], "relaxed_in": "r²SCAN+rVV10", "starting_structure": "a guess, made by putting other elements into another crystal's structure, with its cell estimated from like compounds, by learned potentials and a fit to DFT's volumes"}, "ground_state": {"method": "r²SCAN+rVV10", "program": "dft", "energy_above_hull_meV_per_atom": 7, "magnetic_order": "none"}, "notes_on_the_results": {"notes": ["Without the coupling, the valence edge at Γ has three levels within 4.0 meV. With it, the second pair of levels there lies 3.1 meV lower than the first, and the third 1.05 eV lower. The closest fit to one threefold level has a split-off energy of 1.05 eV. That doesn't count as a value, since without the coupling another level lies 909 meV lower, and the coupling here may be strong enough to mingle the two.", "Without the coupling, the conduction edge isn't a threefold level that lies clear of the other bands, so it gets no split-off energy."]}, "run_times": {"this_property": ["r²SCAN single point, 2 runs (8 atoms): 12 s (32 k-points) and 26 s (120 k-points) on 4 vCPUs (Intel Xeon).", "r²SCAN single point with band energies, 2 runs (8 atoms, 32 k-points): 22 s (bands at 16 k-points) and 32 s (bands at 64 k-points) on 4 vCPUs (Intel Xeon).", "r²SCAN+SOC single point with band energies (8 atoms, 32 k-points, with a search for the band edges over many further k-points): 3.2 min on 16 vCPUs (Intel Xeon).", "Together these used 58 vCPU-minutes."]}}